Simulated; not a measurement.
{"title": "On fluorinated anatase TiO₂(101), with 10.3 F per nm², one Ti atom takes 2 NMe₂ in exchange for the surface's halide", "sort": "ligand exchange", "process": "A model of a step in thermal atomic layer etching. Materials and reagents are varied systematically, so this pair needn't be a known or workable etch.", "surface": "fluorinated anatase TiO₂(101), with 10.3 F per nm². The reacting atom is one of the top Ti atoms, chosen for its bonds to F. It starts with 4 O and 2 F as neighbours, of which 1 F is terminal.", "notation": "Each energy is that of its equation's right side less the left, so it's negative where energy is released. What isn't in square brackets is a gas. NMe₂ is dimethylamide.", "series": [{"series": "On fluorides and fluorinated surfaces, a metal atom takes 2 NMe₂ in exchange for the surface's halide", "what_changes": "the surface", "here": "fluorinated anatase TiO₂(101), with 10.3 F per nm²"}, {"series": "On fluorinated anatase TiO₂(101), with 10.3 F per nm², one Ti atom takes 2 of an anionic ligand in exchange for the surface's halide", "what_changes": "the ligand", "here": "NMe₂"}, {"series": "On fluorinated anatase TiO₂(101), with 10.3 F per nm², one Ti atom takes one NMe₂ after another", "what_changes": "their number", "here": 2}], "method": {"slab": "The slab was cut from the bulk crystal, with 4 corrugated layers, of which the lowest is held. Some of the top layer's O were each exchanged for two F, at places that were sought with the learned potential PET-MAD and ranked in r²SCAN+rVV10. Its back has the same ending, which is held too. For this record DFT relaxed all but the 42 held atoms of the slab's 156 (Ti₄₈O₈₄F₂₄), in a periodic cell of 11.33 by 10.25 Å at 90° (1.16 nm²) that is 35 Å high.", "dft": "Plane-wave PAW DFT in our DFT code, with a cutoff of 570 eV (around which the plane waves fade out), a 2×2 mesh of k-points shifted from Γ by 0.5 and 0.5 of a step, Gaussian smearing of 0.02 eV and a dipole correction. Each gas is one molecule in a box, at the same cutoff. Structures were converged on r²SCAN+rVV10's own forces, to 0.03 eV/Å unless a doubt says otherwise, by our optimiser, in which a learned potential only chooses the next point. Each energy is then a single point with a search for lower electronic states, magnetic ones included. The values in HSE06-D3(BJ), rev-vdW-DF2, RPBE and ωB97M-V are such single points on r²SCAN+rVV10's structures, and not those methods' own minima or saddles. RPBE has no dispersion term, so can put a state that dispersion binds, as it does a large adsorbed molecule, far too high.", "search": "Each changed surface was searched with the potential PET-MAD-S 1.6, learned from r²SCAN without spin, with D3(BJ) added, in 144 to 576 relaxations from random starts, short hot dynamics, ligands placed anew and hops of anions. Only forms in which every ligand is whole and bonded to the reacting atom, and no other metal atom has moved by over 1.6 Å, were counted. Those counts include a deeper search, from new starts and with more moves of anions, for the surface with 2 NMe₂ on its Ti atom and 2 F fewer and the surface without its Ti atom and 4 F. The vacancy was also searched without the limit on moves, which found nothing over 0.1 eV below the given form. More starts were then made from these states' forms and their relatives' (with other ligands, or more or fewer, on this slab or a like one), and most were first relaxed and ranked with a second learned potential. Such a start led DFT to the given form of [the surface without its Ti atom and 4 F]. This record's counts and times leave out that ranking, and the starts that weren't kept. Molecules' shapes and spins were searched with the learned potential OrbMol-v2. DFT relaxed the lowest one or few of each, and its own lowest is given. A lower form may exist."}, "known_errors": ["This sort missed our check against the temperatures at which chlorosilanes and TiCl₄ begin to etch fluoride powders, which tests only an order. Over 17 cases, the energy of an atom's whole removal from one flat face in r²SCAN+rVV10 put 28 of 38 like pairs (74%) in the measured order, where the mark was 75% and chance gives 50%. Those cases rest on seven slabs, and no other ligand or sort of surface was tested.", "A search with twice the effort and another seed led DFT to a form of one of the changed surfaces over 0.1 eV lower in 11 of 46 repeated cases (by up to 1.33 eV). Those repeats were made without any deeper search. On halides, slabs with 1.5 to 2.1 times the atoms changed 12 cases' energies by 0.076 eV on average (2.1% of their mean size), and by at most 0.22. VASP, on the same structures and where it found the same total moments, changed 26 cases' energies by 0.035 eV on average (1.3% of their mean size), and by at most 0.18. A finer k-mesh changed 24 cases' energies by 0.007 eV on average (0.2% of their mean size), and by at most 0.08.", "With two or more ligands on the atom, one search alone can miss a far lower form. ", "Molecules and crystals passed our check of the changes between like cases, against measured or tabulated enthalpies, which include the vibrations that these energies lack. r²SCAN+rVV10's mean errors, with their shares of the enthalpies' mean size, were 0.17 eV (5%) for 19 sublimations of halides, 0.10 eV (9%) for 13 gaseous dimers and adducts, 0.31 eV (33%) for 9 gas reactions that each exchange two to four F for Cl (half of it from InF₃ alone) and 0.33 eV (35%) for 4 reactions that form gaseous acetylacetonates. In the first two groups its values mostly lie above the enthalpies. On r²SCAN+rVV10's structures the four shares were 4, 8, 50 and 52% in HSE06-D3(BJ); 11, 10, 39 and 46% in rev-vdW-DF2; 43, 42, 41 and 53% in RPBE; 4, 5, 35 and 24% in ωB97M-V.", "Energies are electronic ones, extrapolated to no smearing, with no zero-point, thermal or entropy terms and no spin–orbit coupling. They hold for this slab and coverage, and the slab's size wasn't varied for this case.", "These are differences between minima. No barrier was calculated, nor any decomposition of the ligands, and each gas is the one written molecule, though some would condense or form larger ones."], "values": [{"quantity": "energy to take up the last ligand from its acid", "definition": "[the surface with 1 NMe₂ on its Ti atom and 1 F fewer] + HNMe₂ → [the surface with 2 NMe₂ on its Ti atom and 2 F fewer] + HF", "eV": {"r²SCAN+rVV10": 1.12, "HSE06-D3(BJ)": 1.01, "rev-vdW-DF2": 1.14, "RPBE": 2.19}, "agreement": "The 3 methods with dispersion agree on the sign, and span 0.13 eV, or 12% of r²SCAN+rVV10's value. RPBE, without dispersion, has the same sign as r²SCAN+rVV10."}, {"quantity": "energy for the atom to leave with its ligands", "definition": "[the surface with 2 NMe₂ on its Ti atom and 2 F fewer] → [the surface without its Ti atom and 4 F] + TiF₂(NMe₂)₂", "eV": {"r²SCAN+rVV10": 3.82, "HSE06-D3(BJ)": 3.95, "rev-vdW-DF2": 3.01, "RPBE": 0.09, "ωB97M-V": 3.9}, "agreement": "The 4 methods with dispersion agree on the sign, and span 0.94 eV, or 25% of r²SCAN+rVV10's value. RPBE, without dispersion, has the same sign as r²SCAN+rVV10."}, {"quantity": "energy for the atom to leave as its plain halide", "definition": "[the starting surface] → [the surface without its Ti atom and 4 F] + TiF₄", "eV": {"r²SCAN+rVV10": 3.5, "HSE06-D3(BJ)": 3.53, "rev-vdW-DF2": 2.78, "RPBE": 1.11, "ωB97M-V": 3.47}, "agreement": "The 4 methods with dispersion agree on the sign, and span 0.75 eV, or 21% of r²SCAN+rVV10's value. RPBE, without dispersion, has the same sign as r²SCAN+rVV10."}, {"quantity": "energy of the whole removal from this site", "definition": "[the starting surface] + 2 HNMe₂ → [the surface without its Ti atom and 4 F] + TiF₂(NMe₂)₂ + 2 HF", "eV": {"r²SCAN+rVV10": 5.3, "HSE06-D3(BJ)": 5.19, "rev-vdW-DF2": 4.48, "RPBE": 3.09, "ωB97M-V": 5.28}, "agreement": "The 4 methods with dispersion agree on the sign, and span 0.82 eV, or 15% of r²SCAN+rVV10's value. RPBE, without dispersion, has the same sign as r²SCAN+rVV10."}, {"quantity": "energy to take up the last ligand from another reagent", "definition": "[the surface with 1 NMe₂ on its Ti atom and 1 F fewer] + Ga(NMe₂)₃ → [the surface with 2 NMe₂ on its Ti atom and 2 F fewer] + GaF(NMe₂)₂", "eV": {"r²SCAN+rVV10": 0.39, "HSE06-D3(BJ)": 0.32, "rev-vdW-DF2": 0.45, "RPBE": 1.28}, "agreement": "The 3 methods with dispersion agree on the sign, and span 0.13 eV, or 33% of r²SCAN+rVV10's value. RPBE, without dispersion, has the same sign as r²SCAN+rVV10."}, {"quantity": "energy of the whole removal from this site by that reagent", "definition": "[the starting surface] + 2 Ga(NMe₂)₃ → [the surface without its Ti atom and 4 F] + TiF₂(NMe₂)₂ + 2 GaF(NMe₂)₂", "eV": {"r²SCAN+rVV10": 3.83, "HSE06-D3(BJ)": 3.82, "rev-vdW-DF2": 3.09, "RPBE": 1.27, "ωB97M-V": 3.88}, "agreement": "The 4 methods with dispersion agree on the sign, and span 0.79 eV, or 21% of r²SCAN+rVV10's value. RPBE, without dispersion, has the same sign as r²SCAN+rVV10."}], "notes": ["In the search for the surface with 2 NMe₂ on its Ti atom and 2 F fewer, the learned potential met a form 0.62 eV below its own lowest, in which a ligand was no longer bonded to the reacting atom, and which DFT didn't calculate. That form was passed over, so the state may be metastable.", "Around the vacancy, 1 of the surface's own O has changed site. That state's energy includes this, on which the methods can differ much."], "states": {"about": "All of these are r²SCAN+rVV10's, unless a key names another method. An atom's number is its place in the cell, and a bonded neighbour is any atom within about 1.3 times the sum of the covalent radii. A slab's gap and edges are those of the whole thin slab at its k-points, surface states and underside included, so they aren't the material's own. Those points omit Γ, so they can overstate even the slab's gap, and serve only to compare states. Where a molecule has no bound empty level, its LUMO is a state of its box. The dipole is the whole cell's, and is positive where its positive end is on top. Numbers differ from state to state. Positions are those of the reacting atom, its ligands and their bonded neighbours, or of the atoms around a vacancy, with the vacuum along +z.", "each": [{"state": "the starting surface", "formula": "Ti₄₈O₈₄F₂₄", "bonded_neighbours_Å": {"Ti144": "F156 1.75, F150 1.99, O138 1.93, O137 1.93, O131 1.97, O118 2.07"}, "bonds_that_tie_it_to_the_surface_Å": {"Ti144": [1.93, 1.93, 1.97, 1.99, 2.07]}, "bader_charges_e": {"Ti144": 2.42}, "gap_eV": {"r²SCAN+rVV10": 2.98, "HSE06-D3(BJ)": 4.13}, "band_edges_from_the_vacuum_eV": {"r²SCAN+rVV10": {"highest_filled": -9.61, "lowest_empty": -6.63}, "HSE06-D3(BJ)": {"highest_filled": -10.48, "lowest_empty": -6.35}}, "dipole_e_Å": -0.02, "positions_Å": "O118 7.54 7.32 17.61; O131 7.54 4.38 18.50; O137 9.43 5.88 19.04; O138 5.65 5.88 19.03; Ti144 7.54 6.17 19.33; F150 7.54 8.07 19.91; F156 7.54 5.75 21.02"}, {"state": "the surface with 1 NMe₂ on its Ti atom and 1 F fewer", "formula": "Ti₄₈C₂H₆NO₈₄F₂₃", "other_starts_relaxed_by_dft_lie_higher_by_eV": [0.0], "bonded_neighbours_Å": {"Ti144": "N156 1.85, O137 1.91, O138 1.99, O131 2.04, O118 2.21, F150 1.99"}, "bonds_that_tie_it_to_the_surface_Å": {"Ti144": [1.91, 1.99, 1.99, 2.04, 2.21]}, "ligands'_bonds_to_metal_atoms_Å": ["NMe₂: N156–Ti144 1.85"], "rise_from_its_starting_place_Å": 0.15, "bader_charges_e": {"Ti144": 2.27, "N156": -1.14, "sum over the ligands": -0.18}, "gap_eV": {"r²SCAN+rVV10": 1.19, "HSE06-D3(BJ)": 2.11}, "dipole_e_Å": 0.61}, {"state": "the surface with 2 NMe₂ on its Ti atom and 2 F fewer", "formula": "Ti₄₈C₄H₁₂N₂O₈₄F₂₂", "other_starts_relaxed_by_dft_lie_higher_by_eV": [0.0], "bonded_neighbours_Å": {"Ti144": "N164 1.88, N155 2.14, O138 1.94, O137 1.94, O131 2.09, O118 2.30"}, "bonds_that_tie_it_to_the_surface_Å": {"Ti144": [1.94, 1.94, 2.09, 2.3]}, "ligands'_bonds_to_metal_atoms_Å": ["NMe₂: N155–Ti124 2.12, N155–Ti144 2.14", "NMe₂: N164–Ti144 1.88"], "rise_from_its_starting_place_Å": 0.3, "bader_charges_e": {"Ti144": 2.21, "N155": -1.25, "N164": -1.15, "sum over the ligands": -0.66}, "gap_eV": {"r²SCAN+rVV10": 1.25, "HSE06-D3(BJ)": 2.17}, "band_edges_from_the_vacuum_eV": {"r²SCAN+rVV10": {"highest_filled": -6.59, "lowest_empty": -5.35}, "HSE06-D3(BJ)": {"highest_filled": -7.21, "lowest_empty": -5.04}}, "dipole_e_Å": 0.82, "positions_Å": "O118 7.54 7.31 17.72; Ti124 7.54 9.02 18.48; O131 7.54 4.34 18.42; O137 9.42 5.84 19.19; O138 5.66 5.84 19.19; Ti144 7.54 6.04 19.63; N155 7.54 8.05 20.36; C156 8.71 8.20 21.25; C157 6.37 8.20 21.25; H158 9.65 8.12 20.71; H159 8.69 7.44 22.03; H160 8.68 9.18 21.73; H161 5.43 8.13 20.71; H162 6.40 9.18 21.74; H163 6.39 7.43 22.03; N164 7.54 5.20 21.31; C165 6.35 4.81 22.07; C166 8.73 4.81 22.07; H167 5.44 5.10 21.57; H168 6.38 5.29 23.05; H169 6.35 3.73 22.22; H170 9.64 5.10 21.57; H171 8.73 3.73 22.22; H172 8.70 5.29 23.05"}, {"state": "HNMe₂", "formula": "C₂H₇N", "bonded_neighbours_Å": {"H1": "N2 1.01"}, "bader_charges_e": {"H1": 0.34, "N2": -1.03}}, {"state": "HF", "formula": "HF", "bonded_neighbours_Å": {"H1": "F2 0.92"}, "bader_charges_e": {"H1": 0.72, "F2": -0.72}}, {"state": "the surface without its Ti atom and 4 F", "formula": "Ti₄₇O₈₄F₂₀", "other_starts_relaxed_by_dft_lie_higher_by_eV": [0.09, 0.11, 0.27], "bonded_neighbours_Å": {"F151": "Ti123 1.98, Ti141 2.00", "O138": "Ti121 1.79, Ti140 1.85", "O118": "Ti124 1.79, Ti108 1.86", "O131": "Ti123 1.77, Ti121 1.84", "Ti123": "O131 1.77, O111 1.88, O115 1.97, O130 2.08, F151 1.98, F147 1.98", "Ti124": "O114 1.78, O118 1.79, O129 1.93, O127 1.93, O135 2.14", "Ti140": "O120 1.80, O137 1.84, O138 1.85, O134 1.94, O128 2.07", "Ti141": "F148 1.76, F151 2.00, F144 2.04, O134 1.86, O130 1.89, O117 2.06"}, "gap_eV": {"r²SCAN+rVV10": 2.94, "HSE06-D3(BJ)": 4.1}, "dipole_e_Å": 0.5, "positions_Å": "O118 18.85 7.41 17.59; Ti123 9.31 3.95 18.30; Ti124 18.87 9.12 18.12; O131 7.54 3.99 18.49; O138 16.89 5.73 19.19; Ti140 15.12 6.24 19.05; Ti141 11.41 6.06 19.31; F151 9.44 5.80 19.01"}, {"state": "TiF₂(NMe₂)₂", "formula": "TiC₄H₁₂N₂F₂", "other_starts_relaxed_by_dft_lie_higher_by_eV": [0.14], "bonded_neighbours_Å": {"Ti1": "F2 1.79, F3 1.79, N13 1.87, N4 1.88"}, "bader_charges_e": {"Ti1": 2.2, "F2": -0.68, "F3": -0.68, "N4": -1.2, "N13": -1.2}, "homo_lumo_gap_eV": {"r²SCAN+rVV10": 3.48, "HSE06-D3(BJ)": 4.66}, "positions_Å": "Ti1 8.18 8.01 9.92; F2 6.54 7.99 10.65; F3 9.12 6.51 10.24; N4 9.13 9.46 10.65; C5 9.29 9.34 12.09; C6 9.74 10.64 10.10; H7 8.81 8.42 12.46; H8 8.83 10.18 12.62; H9 10.35 9.29 12.37; H10 10.82 10.66 10.30; H11 9.31 11.55 10.54; H12 9.58 10.67 9.02; N13 8.09 8.36 8.09; C14 9.10 7.91 7.16; C15 6.99 9.08 7.47; H16 9.56 8.77 6.64; H17 8.68 7.25 6.39; H18 9.89 7.37 7.68; H19 7.35 9.99 6.97; H20 6.26 9.37 8.22; H21 6.49 8.46 6.72"}, {"state": "TiF₄", "formula": "TiF₄", "bonded_neighbours_Å": {"Ti1": "F4 1.75, F5 1.75, F3 1.75, F2 1.75"}, "bader_charges_e": {"Ti1": 2.42, "F5": -0.61}}, {"state": "Ga(NMe₂)₃", "formula": "GaC₆H₁₈N₃", "bonded_neighbours_Å": {"Ga1": "N11 1.81, N20 1.81, N2 1.81"}, "bader_charges_e": {"Ga1": 1.65, "N20": -1.27}}, {"state": "GaF(NMe₂)₂", "formula": "GaC₄H₁₂N₂F", "bonded_neighbours_Å": {"Ga1": "F2 1.76, N3 1.79, N12 1.79"}, "bader_charges_e": {"Ga1": 1.75, "F2": -0.75, "N12": -1.28}}]}, "run_times": ["r²SCAN+rVV10 relaxation in our DFT code, with the learned potential PET-MAD choosing the steps, 13 runs (151 to 172 atoms): 128 to 849 s each on 16 vCPUs (AMD EPYC, AMD EPYC 9755, Intel Xeon).", "r²SCAN+rVV10 single point in our DFT code, with a search for lower electronic states, 13 runs (151 to 172 atoms): 358 to 2,250 s each on 16 vCPUs (AMD EPYC, AMD EPYC 9755, Intel Xeon, Intel Xeon 6975P-C, Intel Xeon Platinum 8488C).", "search for low forms with the learned potential PET-MAD and D3(BJ), 7 runs (151 to 172 atoms): 2,123 to 4,584 s each on 16 vCPUs (AMD EPYC, Intel Xeon).", "search for low forms with the learned potential PET-MAD and D3(BJ) (156 atoms): 3,564 s on 32 vCPUs (AMD EPYC).", "rev-vdW-DF2 single point in our DFT code, with a search for lower electronic states, 5 runs (151 to 172 atoms): 239 to 424 s each on 16 vCPUs (AMD EPYC, AMD EPYC 9755, Intel Xeon).", "RPBE single point in our DFT code, with a search for lower electronic states, 5 runs (151 to 172 atoms): 197 to 544 s each on 16 vCPUs (AMD EPYC, AMD EPYC 9755).", "HSE06-D3(BJ) single point in our DFT code, with a search for lower electronic states (156 atoms): 48 s on one H200.", "ωB97M-V single point in our DFT code, with a search for lower electronic states (156 atoms): 125 s on one H200.", "HSE06-D3(BJ) single point in our DFT code, with a search for lower electronic states, 4 runs (151 to 172 atoms): 55 to 70 s each on one H100.", "ωB97M-V single point in our DFT code, with a search for lower electronic states, 3 runs (151 to 172 atoms): 136 to 194 s each on one H100.", "search for a molecule's low forms with the learned potential OrbMol-v2, 6 runs (2 to 28 atoms): 13 to 105 s each on 8 vCPUs (AMD EPYC, Intel Xeon).", "r²SCAN+rVV10 relaxation of a molecule in our DFT code, with the learned potential OrbMol-v2 choosing the steps, 7 runs (2 to 28 atoms): 12 to 85 s each on 16 vCPUs (AMD EPYC, Intel Xeon).", "r²SCAN+rVV10 single point of a molecule in our DFT code, with a search for lower electronic states, 3 runs (2 to 10 atoms): 32 to 60 s each on 8 vCPUs (AMD EPYC).", "rev-vdW-DF2 single point of a molecule in our DFT code, with a search for lower electronic states, 3 runs (2 to 10 atoms): 18 to 32 s each on 8 vCPUs (AMD EPYC).", "RPBE single point of a molecule in our DFT code, with a search for lower electronic states, 3 runs (2 to 10 atoms): 9 to 19 s each on 8 vCPUs (AMD EPYC).", "HSE06-D3(BJ) single point of a molecule in our DFT code, with a search for lower electronic states, 2 runs (2 to 10 atoms): 19 to 29 s each on 8 vCPUs (AMD EPYC).", "ωB97M-V single point of a molecule in our DFT code, with a search for lower electronic states, 2 runs (2 to 10 atoms): 66 to 83 s each on 8 vCPUs (AMD EPYC).", "r²SCAN+rVV10 single point of a molecule in our DFT code, with a search for lower electronic states, 4 runs (20 to 28 atoms): 36 to 113 s each on 16 vCPUs (AMD EPYC, Intel Xeon Platinum 8488C).", "rev-vdW-DF2 single point of a molecule in our DFT code, with a search for lower electronic states, 3 runs (20 to 28 atoms): 24 to 39 s each on 16 vCPUs (AMD EPYC, Intel Xeon 6975P-C).", "RPBE single point of a molecule in our DFT code, with a search for lower electronic states, 3 runs (20 to 28 atoms): 15 to 23 s each on 16 vCPUs (AMD EPYC, Intel Xeon 6975P-C).", "HSE06-D3(BJ) single point of a molecule in our DFT code, with a search for lower electronic states (21 atoms): 12 s on one H100.", "ωB97M-V single point of a molecule in our DFT code, with a search for lower electronic states (21 atoms): 23 s on one H100.", "HSE06-D3(BJ) single point of a molecule in our DFT code, with a search for lower electronic states, 3 runs (5 to 28 atoms): 11 to 15 s each on one H200.", "ωB97M-V single point of a molecule in our DFT code, with a search for lower electronic states, 3 runs (5 to 28 atoms): 10 to 29 s each on one H200."]}